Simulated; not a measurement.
{"formula": "Zn2InCr3S8", "space_group": "R-3m", "property": "effective masses", "method": {"name": "r²SCAN without spin–orbit coupling or phonons, as the bare bands' conductivity masses, averaged over each edge's carriers at 300 K", "program": "The DFT code and BoltzTraP2 26.3.1", "known_error": "We have no test on magnets, whose masses depend strongly on the functional."}, "notes": ["A carrier's mass is the harmonic mean over directions.", "The distance to the next band is the least at one k-point, among the states within 0.1 eV of the edge.", "Spin–orbit coupling on its heavy atoms can change the masses markedly.", "Spin–orbit coupling splits a degenerate valence top, and can make the holes' density-of-states mass lighter.", "The moments are held in their order, which a real crystal may have lost at 300 K. Another order, even of nearly the same energy, can halve or double a heavy mass.", "The remaining notes are on the crystal's structure and ground state.", "r²SCAN can choose the wrong magnetic order, or give one to a crystal that really has none."], "caution": "The crystal's structure or ground state is in some doubt; see the notes after the results.", "values": {"electron_mass_mₑ": 0.93, "electron_masses_by_direction_mₑ": {"in the ab plane": 0.75, "along c": 1.8}, "electron_density_of_states_mass_mₑ": 1.3, "effective_density_of_conduction_states_at_300_K_per_cm3": 3.9e+19, "distance_to_the_next_conduction_band_of_its_spin_eV": 0.02, "hole_mass_mₑ": 2.8, "hole_masses_by_direction_mₑ": {"in the ab plane": 2.8, "along c": 2.7}, "hole_density_of_states_mass_mₑ": 5.1, "effective_density_of_valence_states_at_300_K_per_cm3": 2.9e+20, "distance_to_the_next_valence_band_of_its_spin_eV": 0.0}, "structure": {"cell": {"a": 7.165, "c": 17.744}, "sites": [["Zn", "6c", 0, 0, 0.3758], ["In", "3a", 0, 0, 0], ["Cr", "9d", 0.5, 0, 0.5], ["S", "6c", 0, 0, 0.2409], ["S", "18h", 0.1593, 0.8407, 0.0922]], "relaxed_in": "r²SCAN", "starting_structure": "a calculated one, made by putting other elements into a structure from the Materials Project or the Crystallography Open Database and relaxing it with the learned potential PET-OMat"}, "ground_state": {"method": "r²SCAN", "program": "dft", "energy_above_hull_meV_per_atom": 22, "magnetic_order": "antiferromagnetic"}, "notes_on_the_results": {"notes": ["Two bands of one spin meet at the valence top.", "The magnetic cell is twice as large as the crystal's primitive cell. That folds the bands, so the next band can be the same one, brought from another wavevector.", "The remaining notes are on the crystal's structure and ground state.", "Without a U, the gap in r²SCAN of a compound with moments on an open d shell can be several times too narrow."]}, "run_times": {"this_property": ["r²SCAN single point with band energies, 6 runs (28 atoms, 98 k-points, spin-polarised): from 19 s (bands at 16 k-points) to 2.5 min (bands at 320 k-points) on 16 vCPUs (AMD EPYC), summing to 8.0 min.", "BoltzTraP2, band interpolation and Boltzmann transport (28 atoms, 26 bands, 365 irreducible k-points): 11 s on 4 vCPUs (Intel Xeon).", "Together these used 2.1 vCPU-hours."]}}